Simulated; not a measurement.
{"formula": "Sr2CuOsO6", "space_group": "I4/m", "property": "surface energy and work function", "of": {"face": "(1 1 2)", "termination": "half a plane of O, with O at 0.12 Å beneath it as cut"}, "method": {"name": "r²SCAN on a slab", "program": "dft", "known_error": "In our r²SCAN tests on four faces of Fe and Ni, work functions were 0.25 to 1.0 eV too low, and Fe's mean surface energy matched measurement; other magnets' are untested."}, "notes": ["The slab was started in the crystal's magnetic order, and no other was tried at the face.", "The surface stress is rough: in our test on one face of a metal, it went from 0.8 to 1.9 N/m with the mesh and the thickness.", "The moments are sizes, for each element's outermost atoms, however deep those lie. Each is within a sphere whose radius is about 0.4 of its atom's shortest bond, so a change in that bond at the face changes the value by that alone.", "The cut leaves half of one plane on each side, and a face that ends in a whole plane can have very different values.", "The cut breaks 27.8 Sr–O (2.60 to 3.16 Å) and 9.3 Cu–O (1.96 to 2.36 Å) bonds per nm², for the two new faces together.", "The slab is bare and stoichiometric. A learned potential (PET-OMat) chose its cut and starting positions, from which r²SCAN relaxed it, with its middle held. A reconstruction may have been missed, and no other thickness was tried.", "The values leave out spin–orbit coupling.", "The remaining notes are on the crystal's structure and ground state.", "r²SCAN binds monovalent Cu in oxides too weakly against divalent Cu and the metal, by about 0.1 eV for each Cu atom in our test against measurement. So it makes Cu₂O unstable against CuO and Cu, though the real one is stable.", "Without a U, r²SCAN can turn an insulating oxide or halide with moments into a metal.", "The magnetic orders were compared without spin–orbit coupling, which is strong on Os, and can change which is lowest.", "r²SCAN can give a metal moments that are too large, or that the real one lacks, and can choose the wrong order."], "values": {"surface_energy_J_per_m2": 0.83, "work_function_eV": 4.71, "tensile_surface_stress_averaged_over_directions_N_per_m": 0.5, "outer_atoms_move_out_from_slab_middle_A": {"O": -0.17}, "moment_within_spheres_of_topmost_atoms_μB": {"Os": 0.39, "Cu": 0.22}, "their_moment_within_spheres_in_the_crystal_μB": {"Os": 0.82, "Cu": 0.58}}, "structure": {"cell": {"a": 5.342, "c": 8.599}, "sites": [["Sr", "4d", 0, 0.5, 0.25], ["Cu", "2a", 0, 0, 0], ["Os", "2b", 0, 0, 0.5], ["O", "4e", 0, 0, 0.2742], ["O", "8h", 0.1979, 0.3098, 0]], "relaxed_in": "r²SCAN", "starting_structure": "a calculated one from the Materials Project", "slab": {"atoms": 40, "thickness_A": 11.4, "surface_cell": {"a": 5.72, "b": 7.55, "gamma": 90.0}}}, "ground_state": {"method": "r²SCAN", "program": "dft", "energy_above_hull_meV_per_atom": 14, "magnetic_order": "ferrimagnetic"}, "run_times": {"this_property": ["The learned potential PET-OMat, first guess at the structure, which DFT may not use (10 atoms): 9 s on 4 vCPUs (Intel Xeon).", "The learned potential PET-OMat, screening and relaxations of candidate slabs, 3 runs (at most 96 atoms): from 1.9 min (1 face) to 5.9 min (12 faces) on 16 vCPUs (AMD EPYC), summing to 10 min.", "r²SCAN relaxation in a fixed cell, 4 runs (spin-polarised, cell with vacuum, 7 steps): from 1.7 min (40 atoms, 35 k-points) to 4.3 min (60 atoms, 28 k-points) on 16 vCPUs, summing to 13 min.", "r²SCAN single point, 8 runs (spin-polarised): from 84 s (10 atoms, 1,936 k-points) to 5.0 min (30 atoms, 121 k-points, cell with vacuum) on 16 vCPUs, summing to 25 min.", "Together these used 13 vCPU-hours.", "These runs were for 4 cuts of its faces together."]}}